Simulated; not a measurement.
{"formula": "Tl2GeTe5", "space_group": "P4/mbm", "property": "orbital make-up of the electronic states", "method": {"name": "r²SCAN+rVV10, with Löwdin's projections of the states", "program": "our DFT code", "known_error": "In our tests on 61 crystals, our DFT code and VASP agreed within 0.05 eV on a centre and 1 point on a share nine times in ten, but another choice of orbitals often changes a share by 10 to 60% of itself, and typically moves a centre by 0.1 eV, or by 0.3 for an early metal's d and 0.7 for a metal's p."}, "notes": ["Our DFT code projects the states on free atoms' orbitals, made orthogonal by Löwdin's method, and our own script averages over energy, so counts and shares are approximate.", "A shell's centre is the mean energy of the middle 80% of its filled states, over all its element's atoms, and its marks are the means around their 10% and 90% points. Its count includes its share of the bonds, so a formally empty shell has one too.", "Energies are from the Fermi level, and states are counted down to −17 eV. A shell may have gaps between its marks, so its centre is a mean and needn't be a level. Weight in a distant band can pull a mark far out, and the centre too.", "Densities of states are of both spins, and are converged to about 5%, except beside narrow peaks and in dips. Those at the Fermi level are averaged over about 0.1 eV, so beside a steep edge they take in its tail.", "The rest of the states lies in shells that aren't named, such as most elements' outer s, or in no orbital, as between the atoms.", "These states are calculated without spin–orbit coupling, which would split Te 5p and Tl 6p.", "The remaining notes are on the crystal's structure and ground state.", "The ground state's band edges weren't searched for again with spin–orbit coupling, so its gap with that may be too wide. The ground state's two gaps alone don't show whether spin–orbit coupling has inverted the bands."], "caution": "The crystal's structure or ground state is in some doubt; see the notes after the results.", "values": {"filled_shells": {"Tl 6s": {"electrons_per_atom": 1.9, "centre_eV": -5.17, "lower_mark_eV": -6.8, "upper_mark_eV": -1.5}, "Tl 6p": {"electrons_per_atom": 1.1, "centre_eV": null, "lower_mark_eV": null, "upper_mark_eV": -1.3}, "Ge 4s": {"electrons_per_atom": 1.5, "centre_eV": -9.51, "lower_mark_eV": -13.3, "upper_mark_eV": -6.1}, "Ge 4p": {"electrons_per_atom": 2.5, "centre_eV": null, "lower_mark_eV": null, "upper_mark_eV": -2.1}, "Te 5s": {"electrons_per_atom": 1.8, "centre_eV": -11.17, "lower_mark_eV": -13.1, "upper_mark_eV": -6.5}, "Te 5p": {"electrons_per_atom": 4.1, "centre_eV": -2.75, "lower_mark_eV": -6.2, "upper_mark_eV": -0.9}}, "states_at_the_fermi_level_per_eV_per_atom": 0.029, "mean_states_per_eV_per_atom_in_ranges_from_the_fermi_level": {"−1.5 to 0 eV": 0.54, "−0.3 to 0 eV": 0.15, "0 to 0.3 eV": 0.033, "0 to 1.5 eV": 0.28}, "shares_at_the_fermi_level_percent": {"Te 5p": 79, "Tl 6p": 7, "Tl 6s": 7, "Ge 4s": 3, "Te 5s": 2, "Ge 4p": 1, "the rest": 2}, "states_at_the_fermi_level_per_eV_per_atom_of_its_element": {"Tl 6s": 0.008, "Tl 6p": 0.008, "Ge 4s": 0.007, "Ge 4p": 0.003, "Te 5s": 0.001, "Te 5p": 0.037}}, "structure": {"cell": {"a": 8.312, "c": 14.965}, "sites": [["Tl", "4e", 0, 0, 0.12], ["Tl", "4e", 0, 0, 0.3764], ["Ge", "4f", 0, 0.5, 0.1191], ["Te", "4f", 0, 0.5, 0.3721], ["Te", "4g", 0.1673, 0.6673, 0], ["Te", "4h", 0.3108, 0.8108, 0.5], ["Te", "8k", 0.3197, 0.8197, 0.2198]], "relaxed_in": "r²SCAN+rVV10", "starting_structure": "a calculated one from the Materials Project"}, "ground_state": {"method": "r²SCAN+rVV10", "program": "our DFT code", "energy_above_hull_meV_per_atom": 0, "magnetic_order": "none"}, "notes_on_the_results": {"notes": ["Part of Tl 6p lies far down, among the s bands, which pull its lower mark down to −12.1 eV, and can pull its centre too, which comes out at −4.43 eV, so neither is given as a value.", "Part of Ge 4p lies far down, among the s bands, which pull its lower mark down to −11.7 eV, and can pull its centre too, which comes out at −4.91 eV, so neither is given as a value.", "Within 1.5 eV of the Fermi level the density of states, per eV and atom and averaged over about 0.1 eV, is highest (0.99) at −1.40 eV. Within 1.5 eV of the Fermi level it is lowest (0.023) at +0.05 eV.", "The remaining notes are on the crystal's structure and ground state.", "Learned potentials relaxed some other structures of this formula and put them higher, and DFT didn't calculate them, so one may still be lower.", "The ground state's bands, in r²SCAN+rVV10, touch or overlap only slightly, and that functional can close a real gap."]}, "run_times": {"this_property": ["Our DFT code, r²SCAN+rVV10 single point with density of states (32 atoms, 48 k-points, 320-point k-mesh for the density of states): 3.5 min on 16 vCPUs (Intel Xeon)."]}}